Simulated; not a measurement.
{"formula": "La2O3", "space_group": "P-3m1", "property": "relaxed structure and ground state", "method": {"name": "vdW-DF3-opt2", "program": "VASP 6.6.1", "in_general": "The crystal is relaxed with density functional theory in VASP, a plane-wave PAW code, using vdW-DF3-opt2, a nonlocal van der Waals functional, with spin. DFT starts from a learned potential's guess (PET-MAD or PET-OMat) where that lies near the starting structure, and from the starting structure too where the guess goes far. A few collinear magnetic orders are tried wherever a moment survives, and the relaxation keeps the starting symmetry unless such an order lowers it. All this is at 0 K, for perfectly ordered crystals, without zero-point energy, spin–orbit coupling or a Hubbard U. VASP gives the energies, forces and stresses, and our own optimiser moves the atoms and the cell, with the stress corrected for the finite cutoff."}, "structure": {"cell": {"a": 3.924, "c": 6.078}, "sites": [["La", "2d", "1/3", "2/3", 0.2454], ["O", "1a", 0, 0, 0], ["O", "2d", "1/3", "2/3", 0.646]], "relaxed_in": "vdW-DF3-opt2", "starting_structure": "a calculated one from the Materials Project", "before_relaxation": {"space_group": "P-3m1", "cell": {"a": 3.931, "c": 6.112}, "sites": [["La", "2d", "1/3", "2/3", 0.2462], ["O", "1a", 0, 0, 0], ["O", "2d", "1/3", "2/3", 0.6459]]}}, "values": {"volume_Å3_per_atom": 16.21, "density_g_per_cm3": 6.67, "formation_energy_eV_per_atom": -3.627, "band_gap_eV": 3.77, "least_direct_gap_eV": 3.87, "magnetic_order": "none"}, "notes_on_the_results": {"notes": ["Relaxed La₂O₃: space group P-3m1, 5 atoms in the primitive cell, 16.21 Å³ per atom, 6.67 g/cm³", "Neighbours: La has 7 O (3 at 2.36, 1 at 2.44 and 3 at 2.71 Å). O1 has 6 La at 2.71 Å. O2 has 4 La (3 at 2.36 and 1 at 2.44 Å). The shortest La–La distance is 3.75 Å.", "Formation energy: −3.627 eV per atom, from double hcp La (space group P6_3/mmc) and O₂ molecules.", "Magnetism: no moments survive from a start with parallel spins.", "Band gap (vdW-DF3-opt2): 3.77 eV, indirect, from L to K. The least direct gap is 3.87 eV, at K."]}, "run_times": {"this_calculation": ["VASP, vdW-DF3-opt2 single point, 2 runs (5 atoms): 33 s (75 k-points, spin-polarised, light settings) and 35 s (288 k-points) on 16 vCPUs.", "The learned potential PET-OMat, finite-difference Hessian to precondition DFT's relaxation (5 atoms): 14 s on 4 vCPUs (AMD EPYC).", "VASP, vdW-DF3-opt2 relaxation (5 atoms, 75 k-points, 3 steps): 55 s on 16 vCPUs (AMD EPYC).", "VASP, vdW-DF3-opt2 single point with band energies (5 atoms, 144 k-points, bands at 199 k-points): 88 s on 16 vCPUs (AMD EPYC).", "Together these used 57 vCPU-minutes."]}}